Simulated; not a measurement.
{"formula": "K2UO4", "space_group": "I4/mmm", "property": "effective masses", "method": {"name": "r²SCAN without spin–orbit coupling or phonons, as the bare bands' conductivity masses, averaged over each edge's carriers at 300 K", "program": "The DFT code and BoltzTraP2 26.3.1"}, "notes": ["A carrier's mass is the harmonic mean over directions.", "The distance to the next band is the least at one k-point, among the states within 0.1 eV of the edge.", "A density-of-states mass gives the effective density of states at 300 K, and can lie under the conductivity mass where a band isn't parabolic.", "Values are capped at 50 mₑ. A heavier mass is only rough, and the interpolation's noise can make it far too light.", "In reality an actinide's 5f bands are much changed by spin–orbit coupling and by correlation, which are left out, so the figures for any edge that is made of them are only a rough guide.", "Coordinates of k are in the reciprocal axes of the conventional cell.", "The remaining notes are on the crystal's structure and ground state.", "Where empty 5f levels set the gap, that in r²SCAN can be far narrower than a hybrid functional's, and we haven't tested it against measurement.", "With spin–orbit coupling a gap in r²SCAN is usually too narrow, so it needn't be nearer the real one than the gap without."], "caution": "Some of these results are doubtful; see the notes after them.", "values": {"electron_mass_mₑ": "over 50", "electron_masses_by_direction_mₑ": {"in the ab plane": "over 50", "along c": "over 50"}, "electron_density_of_states_mass_mₑ": 31, "effective_density_of_conduction_states_at_300_K_per_cm3": 4.4e+21, "conduction_bottom_at": "zone-boundary point k = (0.5, 0.5, 0)", "distance_to_the_next_conduction_band_eV": 0.11, "hole_mass_mₑ": 5.7, "hole_masses_by_direction_mₑ": {"in the ab plane": 4.1, "along c": 30}, "hole_density_of_states_mass_mₑ": 5.6, "effective_density_of_valence_states_at_300_K_per_cm3": 3.3e+20, "valence_top_at": "zone-boundary point k = (0, 0, 1)", "distance_to_the_next_valence_band_eV": 0.24}, "structure": {"cell": {"a": 4.34, "c": 13.2}, "sites": [["K", "4e", 0, 0, 0.3491], ["U", "2a", 0, 0, 0], ["O", "4c", 0, 0.5, 0], ["O", "4e", 0, 0, 0.146]], "relaxed_in": "r²SCAN", "starting_structure": "a measured one from the Crystallography Open Database"}, "ground_state": {"method": "r²SCAN", "program": "dft", "energy_above_hull_meV_per_atom": 0, "magnetic_order": "none"}, "notes_on_the_results": {"notes": ["Electrons, whose edge lies at the zone-boundary point k = (0.5, 0.5, 0): 62 mₑ in the ab plane and 20000 along c, with a harmonic mean of 92. Their density-of-states mass, with all bands and valleys, is 31.4 mₑ. At the edge's own wavevector, the next band lies 0.11 eV higher. Among the states within 0.1 eV of the edge, that vertical distance is no smaller.", "HSE06 puts the conduction bottom at zone-boundary point k = (0.5, 0.5, 0.5), so the electrons' masses may differ from these."], "on_the_method": {"known_error": "We have no test on bands as narrow as its electrons' and holes', whose masses depend strongly on the functional, and whose real carriers often hop as small polarons."}}, "run_times": {"this_property": ["r²SCAN single point with band energies, 3 runs (7 atoms, 72 k-points): from 4 s (bands at 48 k-points) to 12 s (bands at 171 k-points) on 4 vCPUs (AMD EPYC), summing to 22 s.", "r²SCAN single point with band energies, 2 runs (7 atoms, 72 k-points, bands at 320 k-points): 6 to 7 s each on 16 vCPUs (AMD EPYC).", "BoltzTraP2, band interpolation and Boltzmann transport (7 atoms, 7 bands, 244 irreducible k-points): 5 s on 4 vCPUs (AMD EPYC).", "Together these used 5.3 vCPU-minutes."]}}